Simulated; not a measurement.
{"formula": "CoZn8", "space_group": "I4/mmm", "property": "Bader charges", "method": {"name": "r²SCAN, with Bader's analysis of the density", "program": "our DFT code", "known_error": "In our tests on over 100 crystals, our DFT code's and VASP's mean charges of an element differed by 0.01 e in the median, and by about 0.3 e at most, in perchlorates, where our DFT code's match a calculation with all the electrons."}, "notes": ["Sites are numbered by element in the order of the structure's list, and are given only where an element's atoms differ by 0.05 e or more.", "A Bader charge is not an oxidation state: in a salt it's usually smaller, and in an alloy it also counts how the atoms share the space.", "Our own script averages the atoms' charges, and gives any maximum of the density on a bond between two like atoms of a non-metal or metalloid to those atoms.", "Electrons between the atoms, as in an electride, count as an atom's unless the density has a maximum there.", "The remaining notes are on the crystal's structure and ground state.", "r²SCAN puts the magnetic metals Cr, Fe and Co too low in energy beside many of their compounds, so one that has been made can seem unstable, most of all where that element is among its competing phases.", "r²SCAN can give a metal moments that are too large, or that the real one lacks, and can choose the wrong order."], "values": {"mean_charges_e": {"Co": -0.15, "Zn": 0.02}, "charges_of_unlike_sites_e": {"Zn1": 0.07, "Zn2": -0.04}, "mean_basin_volumes_Å3": {"Co": 13.2, "Zn": 13.4}}, "structure": {"cell": {"a": 8.25, "c": 3.548}, "sites": [["Co", "2a", 0, 0, 0], ["Zn", "8h", 0.3381, 0.3381, 0], ["Zn", "8i", 0.331, 0, 0]], "relaxed_in": "r²SCAN", "starting_structure": "a calculated one from the Alexandria database"}, "ground_state": {"method": "r²SCAN", "program": "our DFT code", "energy_above_hull_meV_per_atom": 79, "magnetic_order": "antiferromagnetic"}, "run_times": {"this_property": ["Our DFT code, r²SCAN single point with Bader charges (18 atoms, 450 k-points, spin-polarised): 1.8 min on 16 vCPUs (Intel Xeon)."]}}